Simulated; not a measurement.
{"formula": "Ca2CrVO7", "space_group": "Cm", "property": "band gap", "method": {"name": "HSE06, without phonons or spin–orbit coupling", "program": "dft", "known_error": "In our tests on 44 magnetic insulators of 3d metals, HSE06 missed the measured gap, mostly an edge of absorption, by 0.7 eV on average, and was usually too wide."}, "notes": ["The least direct gap is taken within one spin.", "HSE06's band edges were sought on its k-mesh, at points where the ground state's bands lie at or near their edges, and where its own levels pointed to a narrower gap. So a place that symmetry doesn't fix is usually taken from those bands, and is only rough.", "HSE06 can hold up moments and open a false gap in a compound that is really a metal, as many with one d electron or a mixed valence are.", "Coordinates of k are in the reciprocal axes of the conventional cell.", "The remaining notes are on the crystal's structure and ground state.", "r²SCAN+U can choose the wrong magnetic order, or give one to a crystal that really has none."], "caution": "The crystal's structure or ground state is in some doubt; see the notes after the results.", "structure": {"cell": {"a": 7.193, "b": 9.232, "c": 4.945, "beta": 101.69}, "sites": [["Ca", "4b", 0, 0.1969, 0], ["Cr", "2a", 0.2704, 0, 0.5883], ["V", "2a", 0.7222, 0, 0.4153], ["O", "2a", 0.1197, 0, 0.2867], ["O", "2a", 0.497, 0, 0.5041], ["O", "2a", 0.8852, 0, 0.7145], ["O", "4b", 0.2417, 0.3496, 0.2258], ["O", "4b", 0.2611, 0.1479, 0.7846]], "relaxed_in": "r²SCAN+U (U = 1 eV on Cr and 1 eV on V)", "starting_structure": "a calculated one from the Open Quantum Materials Database"}, "values": {"band_gap_eV": 2.27, "gap_type": "indirect", "valence_top_at": "zone-boundary point k = (0, 1, 0)", "conduction_bottom_at": "near k = (0.46, 0, 0.01)", "least_direct_gap_eV": 2.37, "least_direct_gap_at": "zone-boundary point k = (0, 1, 0)", "sizes_of_the_largest_moments_within_atomic_spheres_μB": {"Cr": 0.77}}, "ground_state": {"method": "r²SCAN+U", "program": "dft", "energy_above_hull_meV_per_atom": 53, "band_gap_eV": 0.59, "magnetic_order": "ferromagnetic", "kind_of_order_is_decided_in_this_method": false}, "notes_on_the_results": {"notes": ["Both edges belong to the majority spin.", "The remaining notes are on the crystal's structure and ground state.", "The magnetic order is undecided, since the lowest states are too close to rank with confidence.", "The gap depends on the order: in r²SCAN+U and on the same k-points, another state, with opposed spins and no net moment, has a gap that is 0.23 eV wider."]}, "run_times": {"this_property": ["HSE06 single point with band energies (11 atoms, 54 k-points, bands at 3 k-points, spin-polarised): 1.9 min on 16 vCPUs (Intel Xeon)."]}}